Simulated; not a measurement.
{"formula": "LaRuSbO6", "space_group": "P312", "property": "electronic permittivity and Born charges", "method": {"name": "HSE06 perturbation theory, with the ions held, on the structure from r²SCAN, in its magnetic order", "program": "dft", "known_error": "In our tests of HSE06 on 15 magnetic insulators, beside four in which it gave no value or didn't finish, the electronic permittivity was typically 6% from the measured one, and no crystal's mean error was much over 10%, except in two compounds of Eu, whose values were 20 and 51% too high, but no tested crystal had a moment on a 4d or 5d metal."}, "notes": ["The indices and the reflectance, at normal incidence, hold well below the gap and above the vibrations, and the polarisability is by Clausius and Mossotti's relation. A single permittivity is a mean over directions, and the single index and the reflectance follow from the mean electronic permittivity. The principal indices are listed lowest first, and the birefringence is their spread.", "Tensors have x along a and y in the plane of a and b, and a Born tensor is that of the atom at its site's listed position, with a row for each direction of the field.", "The values leave out spin–orbit coupling.", "The remaining notes are on the crystal's structure and ground state.", "The magnetic orders were compared without spin–orbit coupling, which is strong on Ru, and can change which is lowest.", "r²SCAN can choose the wrong magnetic order, or give one to a crystal that really has none."], "caution": "Some of these results are doubtful; see the notes after them.", "structure": {"cell": {"a": 5.273, "c": 5.182}, "sites": [["La", "1a", 0, 0, 0], ["Ru", "1d", "1/3", "2/3", 0.5], ["Sb", "1f", "2/3", "1/3", 0.5], ["O", "6l", -0.0008, 0.3709, 0.2879]], "relaxed_in": "r²SCAN", "starting_structure": "a calculated one, made by putting other elements into a structure from the Materials Project or the Crystallography Open Database and relaxing it with the learned potential PET-OMat"}, "values": {"electronic_permittivity": 4.33, "refractive_index": 2.08, "principal_refractive_indices": [1.935, 2.148, 2.148], "birefringence": 0.213, "reflectance_below_the_gap": 0.123, "electronic_polarisability_Å3_per_formula_unit": 15.7, "electronic_permittivity_tensor": [[4.62, 0, 0], [0, 4.62, 0], [0, 0, 3.75]], "born_charges_e": [{"site": "La", "mean": 4.68, "tensor": [[4.3, 0, 0], [0, 4.3, 0], [0, 0, 5.44]]}, {"site": "Ru", "mean": 4.05, "tensor": [[4.64, 0, 0], [0, 4.64, 0], [0, 0, 2.87]]}, {"site": "Sb", "mean": 4.52, "tensor": [[5.38, 0, 0], [0, 5.38, 0], [0, 0, 2.79]]}, {"site": "O", "mean": -2.21, "tensor": [[-2.24, -0.35, 0.12], [-0.61, -2.53, -1.0], [0.21, -0.97, -1.85]]}]}, "ground_state": {"method": "r²SCAN", "program": "dft", "energy_above_hull_meV_per_atom": 37, "magnetic_order": "antiferromagnetic"}, "notes_on_the_results": {"notes": ["Where the gap without exact exchange is narrow or closed, as it is here, HSE06's electronic permittivity can be far off.", "The structure's stability wasn't tested in HSE06. In r²SCAN a vibration at Γ is imaginary, at 281i cm⁻¹.", "The remaining notes are on the crystal's structure and ground state.", "Without a U, the gap in r²SCAN of a compound with moments on an open d shell can be several times too narrow."]}, "run_times": {"this_property": ["HSE06 single point (18 atoms, 48 k-points, spin-polarised): 46 s on 16 vCPUs (AMD EPYC).", "HSE06 DFPT permittivity and Born charges with their ground state (18 atoms, 48 k-points, further k-points of its own for the field's response, spin-polarised): 5.3 min on 32 vCPUs (AMD EPYC).", "Together these used 3.0 vCPU-hours."]}}